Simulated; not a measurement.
{"property": "formation energy and charge levels of a defect in a 2D semiconductor or insulator", "host": "monolayer InSe (GaSe type)", "formula": "InSe", "defect": "a vacancy on a site of In beside O on a site of Se", "symbol": "v_In–O_Se", "series": ["Atoms on a site of In, beside O on a site of Se, in monolayer InSe, with what is put in changing", "Monolayers with a vacancy on the site of a cation beside O on the site of an anion, with the host changing"], "method": "Plane-wave PAW DFT in our DFT code, on a free-standing monolayer that repeats only in its plane, with no symmetry and no vibrations. r²SCAN+rVV10 made 75 rough relaxations in a cell of 36 sites at one k-point, from different sites, remade bonds, random moves and net spins, and from the lowest neutral shapes among 120 relaxations in a learned potential. The search had no starts from the learned potential PET-MAD. In 3,051 other cases its starts gave a neutral form over 0.1 eV (4% of a typical gap) below the other first starts' in 1.0%, and such a form of another defect in 2.4%. That test covered only neutral states. r²SCAN+rVV10 relaxed the lowest few at each charge in the main cell of 144 sites at Γ, and HSE06, which has no dispersion here, relaxed the lowest few of those, and each charge's shape at the next. r²SCAN+rVV10 also tried HSE06's lowest. rev-vdW-DF2 relaxed only r²SCAN+rVV10's lowest, or failing that HSE06's. Each of these three functionals has its own lattice, which is held. Forces were brought under 0.025 eV/Å. The charges from −2 to +2 were tried. The screened hybrid is a single point on HSE06's structure. It is r²SCAN with a share of exact exchange that follows the sheet's calculated screening, from 14% at short range to 100% at long range. Spin–orbit coupling is only in the values that name it, which are single points with any moment along the normal. Each listed charge's lowest state in the main cell was tested by our DFT code's search for lower electronic states. A charged cell is corrected to a lone defect by our own form of the dielectric-slab correction (after Komsa and others, Phys. Rev. X 4, 031044), with r²SCAN+rVV10's static polarisabilities and the far atoms' potentials.", "lab_check_and_known_error": "This kind missed its lab check for levels, sites and ionisation energies, and passed it for the type of doping. The levels were measured by tunnelling in Mo and W dichalcogenides on substrates, while these sheets are free, and are themselves uncertain by 0.1 to 0.35 eV. With spin–orbit shifts added, HSE06's one-electron levels missed 21 measured depths by 0.30 eV on average (14% of the gap, against a mark of 10%), mostly by being shallower, and ordered 87% of clearly different pairs rightly. Its charge transition levels missed 12 by 0.29 eV (15%), the screened hybrid's by 0.27 (14%), and both ordered only 55% rightly. HSE06 had the measured type of doping in 24 of 26 cases, and the site, shape or spin in 10 of 14, some of them measured on thicker crystals, and two hosts' ionisation energies missed by 3% on average. Before doubtful measurements were set aside those were 25 of 29, 10 of 15 and, for three hosts, 6%. No formation energy was checked against a measurement. In r²SCAN+rVV10, and mostly in Mo and W dichalcogenides, a cell about twice as large moved formation energies and levels by 0.02 eV on average (under 1% of the mean energy or gap), though a shallow carrier's can move by 0.2. In that functional VASP repeated 49 formation energies to 0.02 eV on average (0.7% of their mean size), and 99 levels to under 0.01 eV (0.3% of the gap). In 59 cases from across this kind, a search with three times the starts found an HSE06 state that was over 0.1 eV lower (4% of a typical gap) at 10 of 195 charges, by up to 0.85 eV, though at none in a Mo or W dichalcogenide.", "definitions": "A defect counts as named while its guests stay near their sites and no other atom leaves its own by most of a bond. Other defects of the same atoms, such as swaps, weren't searched in full. Charge transition levels are thermodynamic, between the lowest shapes and spins found at each charge, and include the weakly screened energy of charging a sheet in vacuum. Of the band gaps, only the screened hybrid's and G₀W₀'s have that energy too, so a level just beyond another method's edge (a negative depth) can be inside a free sheet's gap. The screened hybrid's depths can be a few tenths of an eV too large, as its gap is mostly wider than G₀W₀'s and lacks spin–orbit coupling. A substrate or a dielectric would narrow the gap, and make donors and acceptors shallower. A carrier spreads over the cell if its mean weight on the outer half of the atoms is over 60% of that on all. A charge that is only such a carrier isn't counted, and a method that doesn't hold a charge has no value for its levels. A defect that is positive at mid-gap acts as a donor, and one that is negative as an acceptor, while a neutral one may still be a deep trap. There two charges are given where a level lies within 0.1 eV, and a neutral defect's spread carrier counts as given up. The screening length is 2π times the in-plane polarisability. One-electron levels are Kohn–Sham eigenvalues above that method's valence band, aligned by the far atoms with no charge correction. They're among the ten bands on either side of the last filled one, less those that spread over the cell. Without spin or spin–orbit coupling each holds two electrons. HSE06's solid reservoirs have r²SCAN+rVV10's cells, which are scaled to its own minimum unless they hold layers, chains or molecules. In a limit that is rich in one of the host's elements, the monolayer sets the other's, and no further compound is considered. A method in which the monolayer is unstable against its elements has no such limits. Heights count from the bent sheet, and nearest atoms are in Å from the defect's middle, with z along the normal. Moments are Hirshfeld's. A small v is a vacancy.", "notes": ["v_In–O_Se(+1) bends or strains the whole cell, so its energy depends on the cell's size.", "v_In–O_Se(-1) is counted, in r²SCAN+rVV10 and the runs that start from it, with another shape. There: One O lies 0.64 Å inwards and 0.41 Å sideways from a site of Se, with 2 In at 2.01 Å. A site of In is empty, and around it Se–Se is 3.30 Å, against 4.01 Å in the perfect sheet. The two sites are 2.64 Å apart. Of the host's atoms, these have drawn together: In–Se from 4.67 to 2.84 Å (×2). The sheet bends by 0.2 Å across the cell.", "At the charge +2 the atoms ended in HSE06 as another defect than when neutral, or didn't settle, so the levels and the stable charges leave it out.", "In r²SCAN+rVV10 the level to the charge -2 lies well inside the conduction band, and isn't listed."], "host_values": {"lattice_constants_Å": {"HSE06": [4.039], "r²SCAN+rVV10": [4.007], "rev-vdW-DF2": [4.049]}, "bonds_in_HSE06_Å": {"In–Se": [2.65], "In–In": [2.8]}, "band_gap_eV": {"HSE06": 2.27, "screened hybrid": 3.18, "r²SCAN+rVV10": 2.07, "rev-vdW-DF2": 1.46, "r²SCAN+rVV10 with spin–orbit coupling": 2.05, "G₀W₀ from r²SCAN, on HSE06's structure": 3.02}, "valence_band_from_the_vacuum_eV": {"HSE06": -6.43, "screened hybrid": -6.95, "r²SCAN+rVV10": -6.27, "rev-vdW-DF2": -6.16, "r²SCAN+rVV10 with spin–orbit coupling": -6.24}, "static_screening_length_in_r²SCAN+rVV10_Å": 40.1, "carriers_trapped_by_the_perfect_sheet": {"about": "In the same cells and methods, the sheet with no defect was searched for a pair of holes or of electrons that traps itself, from joined atoms and broken bonds, and in HSE06 for a single carrier, from a few distortions. A positive depth means that they are lower trapped than in the band, and a negative one that the state is metastable. No barrier to trapping was calculated, and none of this was checked against a measurement.", "states": [{"carriers": "a hole", "structure_in_HSE06": "No bond is made or broken. The largest moment is 0.09 μB, on Se.", "transition": "(+1/0)", "above_the_valence_band_eV": {"HSE06": -0.24, "screened hybrid": 0.2}}, {"carriers": "two holes", "structure_in_HSE06": "One In lies 1.09 Å outwards from a site of In, with 3 Se at 2.52 Å. One In lies 1.09 Å outwards from a site of In, with 3 Se at 2.52 Å. Those two sites are 2.80 Å apart, one above the other.", "transition": "(+2/0)", "above_the_valence_band_eV": {"HSE06": -0.41, "screened hybrid": -0.05, "r²SCAN+rVV10": -0.74}}]}, "formation_energy_eV_per_formula_unit": {"HSE06": -1.29, "r²SCAN+rVV10": -1.2, "rev-vdW-DF2": -0.89}}, "formation_energy_when_neutral_eV": {"from O₂ gas, solid In (I4/mmm) and solid Se (P3_121)": {"HSE06": 2.41, "r²SCAN+rVV10": 1.97, "rev-vdW-DF2": 1.5}, "on the two limits": "They are lower bounds, since a guest's own compounds with the host's elements may form first, which can raise them by several eV.", "In-rich, with O from O₂ gas": {"HSE06": 1.12, "r²SCAN+rVV10": 0.77, "rev-vdW-DF2": 0.61}, "Se-rich, with O from O₂ gas": {"HSE06": 1.12, "r²SCAN+rVV10": 0.77, "rev-vdW-DF2": 0.61}}, "energy_to_part_it_into_its_two_neutral_defects_eV": {"HSE06": -0.01, "r²SCAN+rVV10": -0.2, "rev-vdW-DF2": -0.2}, "charge_with_the_Fermi_level_at_mid_gap": {"HSE06": "-1", "screened hybrid": "-1", "r²SCAN+rVV10": "-1", "rev-vdW-DF2": "0 or -1"}, "charges_stable_within_the_gap": {"HSE06": [1, -1], "screened hybrid": [1, -1]}, "charge_transition_levels": [{"transition": "(+1/0)", "from_the_vacuum_eV": {"HSE06": -5.44, "screened hybrid": -5.63, "r²SCAN+rVV10": -5.69, "rev-vdW-DF2": -5.71, "r²SCAN+rVV10 with spin–orbit coupling": -5.69}, "above_the_valence_band_eV": {"HSE06": 1.0, "screened hybrid": 1.31, "r²SCAN+rVV10": 0.58, "rev-vdW-DF2": 0.45, "r²SCAN+rVV10 with spin–orbit coupling": 0.55}, "below_the_conduction_band_eV": {"HSE06": 1.27, "screened hybrid": 1.86, "r²SCAN+rVV10": 1.49, "rev-vdW-DF2": 1.01, "r²SCAN+rVV10 with spin–orbit coupling": 1.5}, "notes_on_the_results": {"caution": ["In HSE06 the charge 0 is never the lowest (negative U)."]}}, {"transition": "(0/-1)", "from_the_vacuum_eV": {"HSE06": -5.64, "screened hybrid": -5.66, "r²SCAN+rVV10": -5.53, "rev-vdW-DF2": -5.5, "r²SCAN+rVV10 with spin–orbit coupling": -5.52}, "above_the_valence_band_eV": {"HSE06": 0.8, "screened hybrid": 1.28, "r²SCAN+rVV10": 0.74, "rev-vdW-DF2": 0.66, "r²SCAN+rVV10 with spin–orbit coupling": 0.72}, "below_the_conduction_band_eV": {"HSE06": 1.47, "screened hybrid": 1.9, "r²SCAN+rVV10": 1.33, "rev-vdW-DF2": 0.81, "r²SCAN+rVV10 with spin–orbit coupling": 1.33}, "notes_on_the_results": {"caution": ["At the charge -1, r²SCAN+rVV10 has another shape or spin than HSE06, and rev-vdW-DF2 starts from that. In HSE06 the charge 0 is never the lowest (negative U)."]}}, {"transition": "(+1/-1)", "caution": "Some of these results are doubtful; see the notes after them.", "from_the_vacuum_eV": {"HSE06": -5.54, "screened hybrid": -5.65, "r²SCAN+rVV10": -5.61, "rev-vdW-DF2": -5.6, "r²SCAN+rVV10 with spin–orbit coupling": -5.61}, "above_the_valence_band_eV": {"HSE06": 0.9, "screened hybrid": 1.3, "r²SCAN+rVV10": 0.66, "rev-vdW-DF2": 0.55, "r²SCAN+rVV10 with spin–orbit coupling": 0.63}, "below_the_conduction_band_eV": {"HSE06": 1.37, "screened hybrid": 1.88, "r²SCAN+rVV10": 1.41, "rev-vdW-DF2": 0.91, "r²SCAN+rVV10 with spin–orbit coupling": 1.41}, "notes_on_the_results": {"caution": ["At the charge -1, r²SCAN+rVV10 has another shape or spin than HSE06, and rev-vdW-DF2 starts from that."]}}], "agreement_of_the_methods": "HSE06, r²SCAN+rVV10 and rev-vdW-DF2 agree on the sign of the formation energy from the elements, and span 0.91 eV, or 38% of the largest. HSE06, screened hybrid, r²SCAN+rVV10 and rev-vdW-DF2 agree on its charge at mid-gap, though a level lies close to there. From the vacuum, the 4 functionals' (+1/0) levels span 0.27 eV, or 12% of HSE06's gap. From the vacuum, the 4 functionals' (0/-1) levels span 0.16 eV, or 7% of HSE06's gap. From the vacuum, the 4 functionals' (+1/-1) levels span 0.11 eV, or 5% of HSE06's gap.", "states": [{"charge": 1, "method": "HSE06", "net_spin_μB": 0, "structure": "One Se lies 1.29 Å from the sheet's middle plane, in a hollow, with 3 In at 2.65, 2.71 and 2.79 Å. One O lies 2.07 Å inwards and 1.26 Å sideways from a site of Se, with 3 In at 2.02, 2.12 and 2.49 Å. A site of In is empty, and around it In–Se is 4.93 Å, against 4.68 Å in the perfect sheet. A site of Se is empty, and around it In–In is 4.13 Å, against 4.04 Å in the perfect sheet. Of the host's atoms, these have drawn apart: In–In from 2.80 to 3.41 Å. The sheet bends by 0.5 Å across the cell.", "Bader_charges_e": ["Se -0.77", "O -1.26"], "one_electron_levels_in_the_gap_eV": {"HSE06": ["0.23: filled, 76% on Se, 24% on In", "1.90: empty, 48% on In, 42% on Se, 10% on O"], "r²SCAN+rVV10 with spin–orbit coupling": ["0.33 (×2): filled", "1.44 (×2): empty"]}, "charge_correction_eV": 0.68, "nearest_atoms": ["Se -0.81 -1.54 1.13", "O 1.21 2.64 0.62", "In 2.64 2.96 2.02", "In 2.05 2.60 -1.32", "In -1.25 2.94 0.84", "In 0.09 -1.11 -1.32", "In -3.35 -0.66 0.81", "Se 2.47 -2.01 2.91", "In -1.34 -4.27 0.95", "Se 0.35 1.22 -2.66", "Se -3.12 1.55 2.23", "Se 2.52 5.34 2.87", "Se -5.22 -1.84 2.31", "In -1.66 2.75 -1.89", "Se -3.37 -5.24 2.39", "In 0.52 6.37 1.38", "Se -1.39 4.95 2.52", "Se 0.41 -5.39 2.56", "In 4.47 -0.99 1.77", "Se 4.54 1.55 2.87", "In 2.57 -4.21 1.60", "Se 2.48 4.95 -2.40"], "next_states_found": [{"higher_by_eV": {"HSE06": 0.23}, "net_spin_μB": 0, "structure": "One In lies 1.25 Å inwards and 0.48 Å sideways from a site of In, with 5 Se at 2.71 (×2), 2.78, 2.86 and 2.90 Å. One Se lies 2.08 Å inwards and 0.50 Å sideways from a site of Se, with 4 In at 2.53, 2.84, 2.90 and 3.08 Å. One O lies 0.12 Å inwards and 0.51 Å sideways from a site of Se, with 2 In at 1.97 and 2.01 Å. A site of In is empty, and around it Se–Se is 3.39 Å, against 4.04 Å in the perfect sheet. Around a taken site of In, Se–Se has closed from 4.04 to 3.53 Å. Around a taken site of Se, In–In has closed from 4.04 to 3.54 Å. Of the host's atoms, these have drawn apart: In–In from 2.80 to 4.12 Å. The sheet bends by 0.3 Å across the cell."}, {"higher_by_eV": {"HSE06": 0.92}, "net_spin_μB": 2, "structure": "One O lies 0.71 Å inwards and 0.49 Å sideways from a site of Se, with 2 In at 1.98 and 2.02 Å. A site of In is empty, and around it Se–Se is 3.26 Å, against 4.04 Å in the perfect sheet. The two sites are 2.64 Å apart. Of the host's atoms, these have drawn together: In–Se from 4.68 to 2.73 Å and In–Se from 4.68 to 2.96 Å. The sheet bends by 0.3 Å across the cell."}]}, {"charge": 0, "method": "HSE06", "net_spin_μB": 1, "structure": "One O lies 0.71 Å inwards and 0.49 Å sideways from a site of Se, with 2 In at 1.97 and 2.02 Å. A site of In is empty, and around it Se–Se is 3.32 Å, against 4.04 Å in the perfect sheet. The two sites are 2.64 Å apart. Of the host's atoms, these have drawn together: In–Se from 4.68 to 2.81 Å and In–Se from 4.68 to 2.82 Å. The sheet bends by 0.2 Å across the cell.", "largest_moments_μB": ["In 0.22", "In 0.15", "Se 0.14", "Se 0.12", "Se 0.09", "O 0.08", "Se 0.06"], "Bader_charges_e": ["O -1.21"], "one_electron_levels_in_the_gap_eV": {"HSE06": ["0.14: up, filled, 59% on Se, 36% on In, 5% on O", "0.20: up, filled, 62% on Se, 38% on In", "0.05: down, filled, 63% on Se, 37% on In", "0.21: down, filled, 61% on Se, 38% on In", "0.98: down, empty, 50% on Se, 43% on In, 7% on O"], "r²SCAN+rVV10 with spin–orbit coupling": ["0.03 (×2): filled", "0.14: filled", "0.21 (×2): filled", "0.49: empty"]}, "nearest_atoms": ["O 0.03 1.41 2.10", "In -0.02 -1.81 -0.39", "Se 1.63 -2.36 1.81", "Se -1.69 -2.37 1.81", "In -1.79 2.09 1.75", "In 1.86 2.13 1.62", "Se 2.01 4.50 2.84", "Se 0.00 0.53 -1.79", "Se -2.04 4.50 2.73", "In 2.11 2.09 -1.14", "Se -3.95 0.87 2.59", "Se 3.92 0.87 2.77", "In -2.07 2.01 -1.28", "In 4.00 -1.34 1.30", "In -4.07 -1.43 1.24", "In 1.95 -4.94 1.24", "In -2.00 -4.96 1.23"], "next_states_found": [{"higher_by_eV": {"HSE06": 0.01}, "net_spin_μB": 1, "structure": "One Se lies 0.13 Å inwards and 1.38 Å sideways from a site of In, with 3 In at 2.68, 2.80 and 2.88 Å. From it, that site's other neighbours are 1 Se at 3.20 Å. One O lies 0.59 Å inwards and 0.48 Å sideways from a site of Se, with 2 In at 2.00 Å. Around a taken site of Se, In–In has closed from 4.04 to 3.55 Å. A site of Se is empty, and around it In–In is 4.15 Å, against 4.04 Å in the perfect sheet. The sheet bends by 0.3 Å across the cell."}, {"higher_by_eV": {"HSE06": 0.03}, "net_spin_μB": 1, "structure": "One Se lies 1.27 Å from the sheet's middle plane, in a hollow, with 3 In at 2.66, 2.70 and 2.77 Å. One O lies 2.05 Å inwards and 1.18 Å sideways from a site of Se, with 3 In at 2.09, 2.13 and 2.24 Å. A site of In is empty, and around it In–Se is 4.98 Å, against 4.68 Å in the perfect sheet. A site of Se is empty, and around it In–In is 4.13 Å, against 4.04 Å in the perfect sheet. Of the host's atoms, these have drawn apart: In–In from 2.80 to 3.69 Å. The sheet bends by 0.6 Å across the cell."}]}, {"charge": -1, "method": "HSE06", "net_spin_μB": 0, "structure": "One Se lies 1.29 Å inwards and 0.76 Å sideways from a site of Se, with 3 In at 2.68, 2.71 and 2.73 Å. One O lies 0.59 Å inwards and 0.53 Å sideways from a site of Se, with 2 In at 2.00 Å. A site of In is empty, and around it In–Se is 4.60 Å, against 4.68 Å in the perfect sheet. The sheet bends by 0.3 Å across the cell.", "Bader_charges_e": ["Se -0.74", "O -1.24"], "one_electron_levels_in_the_gap_eV": {"HSE06": ["0.16: filled, 65% on Se, 34% on In", "0.26: filled, 54% on Se, 34% on In, 12% on O", "0.36: filled, 77% on Se, 23% on In"], "r²SCAN+rVV10 with spin–orbit coupling": ["0.08 (×4): filled", "0.31 (×2): filled", "0.41 (×2): filled"]}, "charge_correction_eV": 0.67, "nearest_atoms": ["Se -0.51 -1.01 1.32", "O 0.82 2.63 2.17", "In -0.94 3.29 1.49", "In 2.64 3.25 1.62", "In 0.48 -0.45 -1.11", "Se 2.81 -1.42 2.75", "In -3.05 -0.12 1.02", "In -1.01 -3.68 1.03", "Se -1.17 5.66 2.74", "Se 2.86 5.67 2.78", "Se -4.97 -1.35 2.42", "Se -3.05 -4.72 2.42", "Se -3.05 2.01 2.57", "Se 4.77 2.13 2.84", "In 2.85 3.20 -1.16", "In 4.80 -0.27 1.69", "Se 0.77 -4.85 2.59", "In 2.92 -3.67 1.56", "In -1.25 3.29 -1.29"], "next_states_found": [{"higher_by_eV": {"HSE06": 0.08}, "net_spin_μB": 0, "structure": "One O lies 0.57 Å inwards and 0.52 Å sideways from a site of Se, with 2 In at 2.00 Å. A site of In is empty, and around it Se–Se is 3.30 Å, against 4.04 Å in the perfect sheet. The two sites are 2.64 Å apart. Of the host's atoms, these have drawn together: In–Se from 4.68 to 2.85 Å (×2). The sheet bends by 0.2 Å across the cell."}]}], "lowest_neutral_shapes_of_the_search": [{"method": "r²SCAN+rVV10, roughly, in the small cell", "above_the_lowest_eV": 0.0, "net_spin_μB": 1, "structure": "One O lies 0.72 Å inwards and 0.56 Å sideways from a site of Se, with 2 In at 2.00 and 2.03 Å. A site of In is empty, and around it Se–Se is 3.29 Å, against 4.01 Å in the perfect sheet. The two sites are 2.64 Å apart. Of the host's atoms, these have drawn together: In–Se from 4.67 to 2.80 Å and In–Se from 4.67 to 2.83 Å. The sheet bends by 0.2 Å across the cell."}, {"method": "r²SCAN+rVV10, roughly, in the small cell", "above_the_lowest_eV": 0.02, "net_spin_μB": 1, "structure": "One Se lies 1.04 Å inwards and 0.59 Å sideways from a site of Se, with 3 In at 2.63, 2.71 and 2.82 Å. One O lies 0.57 Å inwards and 0.62 Å sideways from a site of Se, with 2 In at 2.02 Å. A site of In is empty, and around it In–Se is 2.84 Å, against 4.67 Å in the perfect sheet. Of the host's atoms, these have drawn together: In–Se from 4.67 to 2.84 Å. The sheet bends by 0.2 Å across the cell."}, {"method": "r²SCAN+rVV10, roughly, in the small cell", "above_the_lowest_eV": 0.18, "net_spin_μB": 1, "structure": "One Se lies 0.06 Å inwards and 1.39 Å sideways from a site of In, with 3 In at 2.66 and 2.74 (×2) Å. From it, that site's other neighbours are 1 Se at 3.64 Å. One O lies 1.95 Å inwards and 1.15 Å sideways from a site of Se, with 3 In at 2.12 and 2.19 (×2) Å. A site of Se is empty, and around it In–In is 4.08 Å, against 4.01 Å in the perfect sheet. The sheet bends by 0.2 Å across the cell."}], "run_times": ["r²SCAN+rVV10 single point in our DFT code (36 atoms): 12 s on 4 vCPUs (AMD EPYC).", "r²SCAN+rVV10 rough relaxations of the search, up to eight in turn, in our DFT code, 16 runs (35 atoms): 59 to 1,071 s each on 4 vCPUs (AMD EPYC 9755).", "relaxations with a learned potential, and not DFT (35 atoms): 12 s on one shared H100.", "r²SCAN+rVV10 single point in our DFT code, 5 runs (143 to 144 atoms): 93 to 387 s each on 16 vCPUs (AMD EPYC, AMD EPYC 9755).", "r²SCAN+rVV10 relaxation in our DFT code, in which at least one calculation stopped for want of memory, 8 runs (143 atoms): 266 to 763 s each on 16 vCPUs (AMD EPYC 9755, Intel Xeon 6975P-C).", "r²SCAN+rVV10 relaxation in our DFT code, 8 runs (143 atoms): 22 to 42 s each on one H100.", "r²SCAN+rVV10 relaxation in our DFT code, 4 runs (143 atoms): 403 to 974 s each on 16 vCPUs (AMD EPYC 9755).", "HSE06 single point in our DFT code (144 atoms): 19 s on one H100.", "HSE06 relaxation in our DFT code, 16 runs (143 atoms): 20 to 92 s each on one H100.", "HSE06 search for a lower electronic state in our DFT code, 6 runs (143 atoms): 67 to 90 s each on one H100.", "r²SCAN+rVV10 search for a lower electronic state in our DFT code, 2 runs (143 atoms): 930 to 1,081 s each on 16 vCPUs (AMD EPYC 9755, Intel Xeon 6975P-C).", "screened hybrid single point in our DFT code (144 atoms): 60 s on one H200.", "screened hybrid single point with a search for a lower electronic state in our DFT code, 4 runs (143 atoms): 94 to 232 s each on one H100.", "rev-vdW-DF2 single point in our DFT code (144 atoms): 96 s on 16 vCPUs (AMD EPYC).", "rev-vdW-DF2 relaxation with a search for a lower electronic state in our DFT code, in which at least one calculation stopped for want of memory, 2 runs (143 atoms): 842 to 1,106 s each on 16 vCPUs (AMD EPYC 9755, Intel Xeon 6975P-C).", "rev-vdW-DF2 relaxation with a search for a lower electronic state in our DFT code, 2 runs (143 atoms): 28 to 33 s each on one H100.", "r²SCAN+rVV10 spin–orbit single point in our DFT code (144 atoms): 19 s on one H200.", "r²SCAN+rVV10 spin–orbit single point with a search for a lower electronic state in our DFT code, 4 runs (143 atoms): 19 to 66 s each on one H100.", "r²SCAN+rVV10 single point in our DFT code, in which at least one calculation stopped for want of memory (143 atoms): 273 s on 16 vCPUs (AMD EPYC 9755).", "r²SCAN+rVV10 single point in our DFT code (143 atoms): 17 s on one H100.", "r²SCAN+rVV10 search for a lower electronic state in our DFT code, in which at least one calculation stopped for want of memory, 3 runs (143 atoms): 406 to 438 s each on 16 vCPUs (AMD EPYC 9755).", "r²SCAN+rVV10 search for a lower electronic state in our DFT code, 3 runs (143 atoms): 18 s each on one H100.", "rev-vdW-DF2 relaxation with a search for a lower electronic state in our DFT code, 2 runs (143 atoms): 389 to 496 s each on 16 vCPUs (AMD EPYC 9755)."]}